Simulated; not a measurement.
{"formula": "CoGa3", "space_group": "Cmcm", "property": "electric field gradients and quadrupole couplings", "method": {"name": "r²SCAN", "program": "dft", "known_error": "In our tests on 74 crystals, none a known magnet or with a U, 83 quadrupole couplings lay typically 10% from the measured ones, but small ones can be far off, and in four salts with nearly degenerate d orbitals Fe's Mössbauer splittings were mostly 1.6 to 3 times too large."}, "notes": ["The gradients are for atoms at rest. Vzz is the tensor's principal value of largest size. A coupling is the size of eQVzz/h, for the isotope's tabulated quadrupole moment Q (Stone, IAEA, INDC(NDS)-0833, 2021). A site's number counts its element's sites in the structure's order.", "The gradients are those of the magnetic state, whose order, uneven filling of the orbitals or slight distortion can give a site a gradient or an asymmetry that the structure's symmetry forbids. Where it makes a site's atoms differ, the largest is given. An NQR line leaves out the hyperfine field of that order, which would split it.", "The remaining notes are on the crystal's structure and ground state.", "r²SCAN puts the magnetic metals Cr, Fe and Co too low in energy beside many of their compounds, so one that has been made can seem unstable, most of all where that element is among its competing phases.", "r²SCAN can give a metal moments that are too large, or that the real one lacks, and can choose the wrong order."], "caution": "Some of these results are doubtful; see the notes after them.", "values": {"sites": {"Co": {"Vzz_1e21_V_per_m2": 5.71, "asymmetry": 0.07, "isotope": "59Co", "quadrupole_coupling_size_MHz": 58.0, "highest_NQR_line_MHz": 12.4}, "Ga1": {"Vzz_1e21_V_per_m2": -12.2, "asymmetry": 0.61, "Vzz_axis": "along b (towards a neighbouring Co)", "isotope": "69Ga", "quadrupole_coupling_size_MHz": 50.3, "highest_NQR_line_MHz": 26.7}, "Ga2": {"Vzz_1e21_V_per_m2": -4.95, "asymmetry": 0.38, "Vzz_axis": "at 40° to its shortest bond (to Co)", "isotope": "69Ga", "quadrupole_coupling_size_MHz": 20.5, "highest_NQR_line_MHz": 10.5}}}, "structure": {"cell": {"a": 3.099, "b": 8.891, "c": 8.277}, "sites": [["Co", "4c", 0, 0.2342, 0.25], ["Ga", "4c", 0, 0.9521, 0.25], ["Ga", "8f", 0, 0.3621, 0.5431]], "relaxed_in": "r²SCAN", "starting_structure": "a calculated one from the Alexandria database"}, "ground_state": {"method": "r²SCAN", "program": "dft", "energy_above_hull_meV_per_atom": 77, "magnetic_order": "antiferromagnetic"}, "notes_on_the_results": {"notes": ["By Löwdin's projections, Ga1's p orbital along the axis of Vzz holds 0.82 electrons, and the two across it 0.56 each on average; Ga2's p orbital along the axis of Vzz holds 0.80 electrons, and the two across it 0.68 each on average. These counts move charge from anions to cations, so they compare only between sites with like neighbours, and to about 0.03 electron. In our tests such counts followed large changes of a gradient, but not always those of about 10%.", "At Co, a coarser mesh of k-points may change the gradient by up to a quarter, or by 0.04 × 10²¹ V/m² where it is small.", "The remaining notes are on the crystal's structure and ground state.", "The crystal lies 77 meV per atom above another structure of this formula, a measured one (COD 1536084) in space group P4_2/mnm."]}, "run_times": {"this_property": ["r²SCAN single point with electric field gradients, 2 runs (8 atoms, spin-polarised): 55 s (1,800 k-points) and 2.2 min (3,402 k-points) on 16 vCPUs (AMD EPYC).", "r²SCAN single point (8 atoms, 768 k-points, spin-polarised): 54 s on 16 vCPUs (AMD EPYC).", "Together these used 65 vCPU-minutes."]}}